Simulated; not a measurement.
{"formula": "Sc4PtZnGa2", "space_group": "R-3m", "property": "optical response and colour of a metal", "method": {"name": "r²SCAN", "program": "dft", "known_error": "In our tests on 21 metals, its reflectance near 633 nm missed the measured one by 4 percentage points in the median, but by 19 to 28 in copper, TiN and AuAl₂, and in an earlier test by 38 in VN."}, "notes": ["The spectrum is that of independent particles, without local fields or spin–orbit coupling. The free electrons' damping isn't calculated, but taken as 0.1 eV. The transitions between bands are smeared by 0.1 eV, and their lifetimes, which would smooth peaks and dips, are left out.", "A reflectance is a flat surface's at normal incidence, and the colour is that of its mirror reflection in daylight. They and ε are means over polarisations. The film is free-standing and has that mean ε, and the sunlight is AM1.5G. The sphere is far smaller than the wavelength, and a value for a range is a mean over photon energy.", "The lowest plasmon is taken as the first energy at which ε₁ rises through zero with an ε₂ under 2, or under 5 if that zero is sharp. The strongest peak of energy loss can lie far higher. Over 8 eV ε₁ often grazes zero, so the plasmon can be many eV wide, and another zero could have counted. Its energy hasn't been tested against measurement."], "structure": {"cell": {"a": 4.705, "c": 23.015}, "sites": [["Sc", "6c", 0, 0, 0.1223], ["Sc", "6c", 0, 0, 0.3729], ["Pt", "3a", 0, 0, 0], ["Zn", "3b", 0, 0, 0.5], ["Ga", "6c", 0, 0, 0.2461]], "relaxed_in": "r²SCAN", "starting_structure": "a calculated one from the Alexandria database"}, "values": {"unscreened_plasma_energy_of_free_electrons_eV": 3.61, "polarisation_of_plasmon_and_onset": "none, as they are those of the mean ε", "lowest_plasmon_eV": 13.68, "interband_onset_eV": null, "reflectance_percent": {"450 nm": 46, "550 nm": 47, "633 nm": 49, "650 nm": 49}, "permittivity_at_633_nm": {"ε1": 2.1, "ε2": 17}, "interband_ε2": {"0.5 eV": 49, "0.75 eV": 28, "1 eV": 24, "1.25 eV": 22, "1.5 eV": 19, "2 eV": 17, "3 eV": 13, "5 eV": 10}, "colour_CIELAB": {"L*": 74, "a*": 1, "b*": 1, "C*": 2}, "sunlight_absorbed_by_an_opaque_piece_percent": 47, "daylight_through_a_10_nm_film_percent": 28, "width_of_hyperbolic_range_eV": 0.0, "absorption_of_a_small_sphere_in_water_um2_per_um3": {"400 to 700 nm": 16, "700 to 1350 nm": 6.6}, "mean_interband_ε2_from_800_to_2500_nm": 26}, "ground_state": {"method": "r²SCAN", "program": "dft", "energy_above_hull_meV_per_atom": 28, "magnetic_order": "none"}, "notes_on_the_results": {"notes": ["The mean ε₁ first rises through zero at 1.30 eV, but with an ε₂ of 22 that is too damped to count as a plasmon. The lowest zero that is sharp, or has little loss, is the plasmon at 13.68 eV.", "Up to 8 eV, the mean ε₂ of the transitions between bands has a local peak of 12 at 4.4 eV. It is already over 1 at 0.3 eV, the lowest energy that is looked at, so no onset is given. A clear window, in which it stays under 1 just above the plasmon, is looked for only where the plasmon lies under 5 eV.", "The absorption of a small sphere of it in water has no strong, clear peak between 0.5 and 5 eV, but rises to 50 μm² per μm³ by 5 eV. The sphere's plasmon needs ε₁ near −3.5 and a small ε₂.", "From 1.15 eV to 1.44 eV, ε₁ is negative for one polarisation and positive for another, and that is the widest of several such stretches. But to count as hyperbolic it has to be larger in size than ε₂ in both, and no such range is 0.05 eV wide. Within that stretch it comes nearest at 1.36 eV, where ε is 1.4 + 21i across c and −1.6 + 21i along c."]}, "run_times": {"this_property": ["r²SCAN single point with independent-particle optics (8 atoms, 500 k-points, 120 bands, k·p interpolation between the k-points): 85 s on 4 vCPUs (AMD EPYC)."]}}